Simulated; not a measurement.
{"title": "I• taking H from (*C)₂(*CH)CH, on diamond(100)-(2×1), with one H on each dimer atom", "sort": "abstraction by a radical", "process": "chemical etching, by neutral molecules or atoms in a vacuum, with no ions, light or solvent", "equation": "(*C)₂(*CH)CH + I(g) → (*C)₂(*CH)C• + HI(g)", "notation": "A star marks an atom that is bound to the rest of the solid, a dot a dangling bond, and (g) one molecule or atom in the gas.", "surface": "diamond(100)-(2×1), with one H on each dimer atom.", "molecules": ["I, iodine atom"], "series": [{"series": "A radical takes an atom from the surface (the surface: diamond(100)-(2×1), with one H on each dimer atom; the site: 1; the bond: to H; the atom's end groups: H; the atom's bonds to the solid: 3)", "what_changes": "the etchant", "here": "I"}, {"series": "A radical takes an atom from the surface (the etchant: I; the atom's end groups: H; the atom's bonds to the solid: 3; the kind of bond: an end group's)", "what_changes": "the surface and its site", "here": "diamond(100)-(2×1), with one H on each dimer atom; site 1; (*C)₂(*CH)CH; bond to H"}], "method": {"slab": "The slab was cut from the bulk crystal, with 8 atomic layers and a back of H-ended dimers. The lowest 3 layers and their H are held. For this record DFT relaxed all but the 64 held atoms of the slab's 160 (C₁₂₈H₃₂), in a periodic cell of 10.06 by 10.06 Å at 90° (1.01 nm²) that is 25 Å high.", "dft": "Plane-wave PAW DFT, with a cutoff of 510 eV (around which the plane waves fade out), a 2×2 mesh of k-points shifted from Γ by 0.5 and 0.5 of a step, Gaussian smearing of 0.01 eV and a dipole correction. Each gas is one molecule in a box, at the same cutoff. Structures were converged on r²SCAN+rVV10's own forces, to 0.03 eV/Å unless a doubt says otherwise, by our optimiser, in which a learned potential only chooses the next point. Each energy is then a single point with a search for lower electronic states, magnetic ones included. The values in HSE06-D3(BJ), rev-vdW-DF2 and RPBE are such single points on r²SCAN+rVV10's structures, and not those methods' own minima or saddles. RPBE has no dispersion term, so can put a state that dispersion binds, as it does a large adsorbed molecule, far too high.", "search": "Paths were searched with the potential PET-MAD (PET-MAD-S 1.6, learned from r²SCAN without spin), with D3(BJ) added. From 1 choice of reacting atoms it relaxed 80 poses with the bonds half made, tried to climb from 3 of them to saddles, and drove the bonds from 10 other starts, and found 10 paths, repeats included. One of the lowest paths was then tried in DFT. A lower path, or another reaction altogether, may exist. Any barrier between the gas and the path's start wasn't searched for in DFT. Beside those counts, a second search from 23 new starts, with another learned potential, offered DFT no further path. The lowest product was also sought by a second search, from new starts.", "clusters": "A value “on a cluster” is the slab's in HSE06-D3(BJ), plus the named method's less HSE06-D3(BJ)'s on C4H10I, which is cut from each structure around the reacting atoms, with H on its 8 cut bonds. A gas is its own cluster. Those runs are the DFT code's, all-electron and scalar-relativistic, with the functionals in x2c-TZVPPall with added diffuse functions, and with no counterpoise correction. CCSD(T) is on restricted Hartree–Fock orbitals, with a frozen core and frozen natural orbitals, in x2c-TZVPPall, and MP2 adds the step to x2c-QZVPPall with diffuse functions, without extrapolating. Whatever the cluster leaves out, such as most of a molecule's binding by dispersion, stays the hybrid's. As a test of the cut, the change from r²SCAN+rVV10 to HSE06-D3(BJ) in the reaction energy differs by 0.01 eV between cluster and slab, or 1% of that value.", "zero_point_terms": "They are harmonic, from the vibrations of 7 atoms at and around the reacting bonds, with all the others held.", "warnings": "The optimiser's points go through the program's interface for dynamics, which can warn of a trajectory's energy whenever the search jumps to an unrelated structure. A real change of electronic state at a given structure shows against its single point, and is then listed as a doubt."}, "known_errors": ["For five abstractions of H from silanes and germane by H or Br atoms in the gas, whose measured activation energies are 0.03 to 0.22 eV, r²SCAN+rVV10 and HSE06-D3(BJ) gave no barrier, and CCSD(T) on r²SCAN+rVV10's paths was 67% too low, so all missed our mark.", "In a random 44 steps with a whole barrier, a harder search from another seed moved that by a mean 0.04 eV (3%), and lowered no highest saddle by over 0.05 eV, but in two it found only a barrier 0.3 or 0.5 eV (5 or 48%) higher. Of eight with a partial or stray path, it lowered one by 1.05 eV (75% of those barriers' mean). Of 11 with no barrier, it gave a saddle in one. ", "Energies are electronic ones, extrapolated to no smearing, with no zero-point, thermal or entropy terms and no spin–orbit coupling. They hold for this slab and coverage, and the slab's size wasn't varied for this case."], "doubts": ["Semilocal DFT spreads an unpaired electron too widely, which usually lowers a radical's barriers, and can remove them.", "Spin–orbit coupling is left out. It lowers a free halogen atom more than a bound one, so energies from the gas are too low, slightly for Cl and most for I.", "Some of these results are doubtful; see the notes after them."], "reacting_bonds": {"mechanism_searched": "The radical takes H from C, and leaves with it.", "site_and_mechanism": "directly", "bonds_to_form": ["I161–H145"], "bonds_to_break": ["C113–H145"]}, "outcome": "No saddle was found. The atoms were dragged into the product's bonding, and fell out of it when they were let go. So as far as it was followed, the step needs only the rise to the products apart. The rest of the way to the gas wasn't calculated.", "values": [{"quantity": "rise with no saddle", "definition": "The energy of the products apart less that of the path's start. r²SCAN+rVV10 found no saddle on the way. The other methods didn't test for one.", "eV": {"r²SCAN+rVV10": 1.73, "CCSD(T) on a cluster": 1.76, "HSE06-D3(BJ)": 1.72, "rev-vdW-DF2": 1.81, "RPBE": 1.42, "ωB97M-V on a cluster": 1.85}, "agreement": "The slab's 3 methods with dispersion span 0.09 eV, or 5% of r²SCAN+rVV10's value.", "zero_point_term_to_add_eV": {"r²SCAN+rVV10": -0.17}}, {"quantity": "adsorption energy", "definition": "The energy of the path's start less that of the reactants apart. It's negative where the gas binds, before it reacts. Only places near the reacting sites were searched.", "eV": {"r²SCAN+rVV10": -0.58, "CCSD(T) on a cluster": -0.36, "HSE06-D3(BJ)": -0.46, "rev-vdW-DF2": -0.62, "RPBE": -0.3, "ωB97M-V on a cluster": -0.38}, "agreement": "The slab's 3 methods with dispersion agree on the sign, and span 0.16 eV, or 28% of r²SCAN+rVV10's value. RPBE, without dispersion, has the same sign as r²SCAN+rVV10.", "zero_point_term_to_add_eV": {"r²SCAN+rVV10": -0.02}}, {"quantity": "reaction energy", "definition": "The energy of the products apart less that of the reactants apart. It's negative where the step releases energy. The surface after was relaxed from this path's end, and may not be in its lowest form.", "eV": {"r²SCAN+rVV10": 1.15, "CCSD(T) on a cluster": 1.4, "HSE06-D3(BJ)": 1.26, "rev-vdW-DF2": 1.19, "RPBE": 1.12, "ωB97M-V on a cluster": 1.47}, "agreement": "The slab's 3 methods with dispersion agree on the sign, and span 0.11 eV, or 10% of r²SCAN+rVV10's value. RPBE, without dispersion, has the same sign as r²SCAN+rVV10.", "zero_point_term_to_add_eV": {"r²SCAN+rVV10": -0.2}}], "notes": ["A separate search over sites and conformers found no product of this equation alone that lies more than 0.05 eV below this path's."], "states": {"about": "All of these are r²SCAN+rVV10's, unless a key names another method. An atom's number is its place in the cell, and a bonded neighbour is any atom within about 1.3 times the sum of the covalent radii, which at a saddle can be a mere contact. Energies count from the surface before the step, with any arriving gas far away. Stiff vibrations are the harmonic ones above 1300 cm⁻¹, of the atoms around the reacting bonds alone. Atoms' moments are Hirshfeld's. A slab's gap and edges are those of the whole thin slab at its k-points, surface states and underside included, so they aren't the material's own. Those points omit Γ, so they can overstate even the slab's gap, and serve only to compare states. Where a molecule has no bound empty level, its LUMO is a state of its box. The dipole is the whole cell's, and is positive where its positive end is on top.", "in_order": [{"state": "the surface before the step", "is": "a minimum", "lengths_Å": {"C113–H145": 1.09}, "stiff_vibrations_per_cm": [3019, 3032], "bonded_neighbours_Å": {"C113": "H145 1.09, C98 1.54, C102 1.54, C116 1.62", "H145": "C113 1.09"}, "bader_charges_e": {"C113": 0.01, "H145": -0.03}, "gap_eV": {"r²SCAN+rVV10": 4.38, "HSE06-D3(BJ)": 4.72}, "band_edges_from_the_vacuum_eV": {"r²SCAN+rVV10": {"highest_filled": -4.65, "lowest_empty": -0.27}, "HSE06-D3(BJ)": {"highest_filled": -5.1, "lowest_empty": -0.39}}, "dipole_e_Å": 0.0}, {"state": "the arriving gas", "is": "an atom of I", "bonded_neighbours_Å": {"I161": "none"}, "bader_charges_e": {"I161": 0.0}, "moments_muB": {"molecule": 1.0, "I161": 1.0}}, {"state": "the path's start", "is": "a minimum", "energy_eV": -0.58, "lengths_Å": {"I161–H145": 2.44, "C113–H145": 1.11}, "stiff_vibrations_per_cm": [2763, 3044], "bonded_neighbours_Å": {"C113": "H145 1.11, C102 1.53, C98 1.53, C116 1.62", "H145": "C113 1.11", "I161": "none"}, "bader_charges_e": {"C113": -0.01, "H145": 0.02, "I161": -0.29}, "moments_muB": {"cell": 1.0, "I161": 0.6}, "gap_eV": {"r²SCAN+rVV10": 0.23, "HSE06-D3(BJ)": 0.45}, "dipole_e_Å": -0.76}, {"state": "the path's end", "is": "no minimum, but the point to which the atoms were dragged", "energy_eV": 0.92, "lengths_Å": {"I161–H145": 1.62, "C113–H145": 2.93}}, {"state": "the surface after the step", "is": "a minimum", "stiff_vibrations_per_cm": [3020], "bonded_neighbours_Å": {"C113": "C98 1.51, C102 1.51, C116 1.59"}, "bader_charges_e": {"C113": -0.09}, "moments_muB": {"cell": 1.0, "C113": 0.65}, "gap_eV": {"r²SCAN+rVV10": 2.61, "HSE06-D3(BJ)": 3.33}, "band_edges_from_the_vacuum_eV": {"r²SCAN+rVV10": {"highest_filled": -4.33, "lowest_empty": -1.72}, "HSE06-D3(BJ)": {"highest_filled": -4.76, "lowest_empty": -1.43}}, "dipole_e_Å": -0.07}, {"state": "the leaving gas", "is": "a molecule of HI", "lengths_Å": {"I161–H145": 1.61}, "stiff_vibrations_per_cm": [2321], "bonded_neighbours_Å": {"H145": "I161 1.61", "I161": "H145 1.61"}, "bader_charges_e": {"H145": -0.06, "I161": 0.06}, "homo_lumo_gap_eV": {"r²SCAN+rVV10": 5.62, "HSE06-D3(BJ)": 6.19}}]}, "structures": {"about": "Positions in Å of the reacting groups and the atoms that hold them, with the vacuum along +z. The minima and saddles are r²SCAN+rVV10's. The slab is periodic in its plane, so two bonded atoms may be printed a cell apart.", "the path's start": "C98 6.29 8.74 12.31; C102 8.80 8.74 12.31; C113 7.55 8.37 13.10; C116 7.55 6.75 13.10; H145 7.55 8.81 14.12; I161 7.89 9.27 16.49", "the surface after the step": "C98 6.29 8.75 12.32; C102 8.80 8.75 12.32; C113 7.55 8.35 13.04; C116 7.55 6.76 13.10"}, "notes_on_the_results": {"doubts": ["In the path's start the gas has no covalent bond to the surface, but has taken 0.3 of an electron from it by Bader's charges, and the gap is only 0.23 eV. Semilocal DFT favours such a transfer, so that state is probably too low."]}, "run_times": ["search for the step's paths with the learned potential PET-MAD and D3(BJ) (161 atoms): 700 s on 16 vCPUs (AMD EPYC).", "starts for a second search with the learned potential PET-MAD and D3(BJ) (161 atoms): 179 s on 8 vCPUs (AMD EPYC).", "searches for saddles and their ends with a learned potential, and not DFT (161 atoms): 27 s on one shared H100.", "r²SCAN+rVV10 relaxation, with the learned potential PET-MAD choosing the steps, 7 runs (159 to 161 atoms): 104 to 684 s each on 16 vCPUs (AMD EPYC, Intel Xeon).", "r²SCAN+rVV10 single point, with a search for lower electronic states, 9 runs (159 to 161 atoms): 111 to 435 s each on 16 vCPUs (AMD EPYC, AMD EPYC 9755, Intel Xeon, Intel Xeon 6975P-C).", "r²SCAN+rVV10 relaxation of a molecule in the DFT code, with the learned potential PET-MAD choosing the steps, 2 runs (1 to 2 atoms): 49 s each on 8 vCPUs (AMD EPYC, Intel Xeon).", "r²SCAN+rVV10 single point of a molecule in the DFT code, with a search for lower electronic states, 2 runs (1 to 2 atoms): 19 to 74 s each on 8 vCPUs (AMD EPYC, AMD EPYC 9755).", "r²SCAN+rVV10 search for saddles and their ends in the DFT code, with the learned potential PET-MAD choosing the steps (161 atoms): 1,849 s on 16 vCPUs (AMD EPYC).", "search for the lowest product with the learned potential PET-MAD and D3(BJ) (161 atoms): 157 s on 16 vCPUs (AMD EPYC).", "first guesses at the step's saddles with the learned potential PET-MAD and D3(BJ) (161 atoms): 203 s on 16 vCPUs (Intel Xeon).", "relaxations with a learned potential, and not DFT (159 atoms): 11 s on one shared H100.", "checks of the proposed structures with the learned potential PET-MAD and D3(BJ) (161 atoms): 50 s on 8 vCPUs (AMD EPYC).", "rev-vdW-DF2 single point of a molecule in the DFT code, with a search for lower electronic states, 2 runs (1 to 2 atoms): 17 to 57 s each on 8 vCPUs (AMD EPYC).", "RPBE single point of a molecule in the DFT code, with a search for lower electronic states, 2 runs (1 to 2 atoms): 6 to 26 s each on 8 vCPUs (AMD EPYC, Intel Xeon).", "HSE06-D3(BJ) single point of a molecule in the DFT code, with a search for lower electronic states, 2 runs (1 to 2 atoms): 19 to 38 s each on 8 vCPUs (AMD EPYC).", "rev-vdW-DF2 single point, with a search for lower electronic states (160 atoms): 104 s on 16 vCPUs (AMD EPYC 9755).", "RPBE single point, with a search for lower electronic states (160 atoms): 89 s on 16 vCPUs (Intel Xeon).", "HSE06-D3(BJ) single point, with a search for lower electronic states (160 atoms): 16 s on one H100.", "rev-vdW-DF2 single points on 2 structures in the DFT code, with a search for lower electronic states (161 atoms): 240 s on 16 vCPUs (Intel Xeon).", "RPBE single points on 2 structures in the DFT code, with a search for lower electronic states (161 atoms): 346 s on 16 vCPUs (AMD EPYC 9755).", "HSE06-D3(BJ) single points on 2 structures in the DFT code, with a search for lower electronic states (161 atoms): 37 s on one H100.", "r²SCAN+rVV10 force constants by finite differences in the DFT code, 3 runs (159 to 161 atoms): 420 to 1,153 s each on 16 vCPUs (AMD EPYC, Intel Xeon).", "r²SCAN+rVV10 force constants by finite differences in the DFT code, 2 runs (1 to 2 atoms): 34 to 93 s each on 8 vCPUs (AMD EPYC, AMD EPYC 9755).", "single points of a molecule or a capped cluster in HSE06-D3(BJ), ωB97M-V, r²SCAN+rVV10, in a triple-zeta basis, in the DFT code, 5 runs (1 to 15 atoms): 7 to 173 s each on 8 vCPUs (AMD EPYC, Intel Xeon).", "CCSD(T) of a molecule or a capped cluster in a triple-zeta basis, with MP2 in a quadruple-zeta one, in the DFT code, 5 runs (1 to 15 atoms): 7 to 1,303 s each on 8 vCPUs (AMD EPYC, Intel Xeon)."]}